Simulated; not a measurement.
{"formula": "Ca3GeN", "space_group": "Pm-3m", "property": "surface energy and work function", "of": {"face": "(1 1 0)", "termination": "half a plane of Ca, with CaGeN at 1.69 Å beneath it as cut"}, "method": {"name": "r²SCAN on a slab", "program": "dft", "known_error": "In our r²SCAN tests on four faces of Fe and Ni, work functions were 0.25 to 1.0 eV too low, and Fe's mean surface energy matched measurement; other magnets' are untested."}, "notes": ["Those differ slightly, which adds to the error of any difference between the runs, and can by itself fail a check.", "The slab was started in the crystal's magnetic order, and no other was tried at the face.", "The surface stress is rough: in our test on one face of a metal, it went from 0.8 to 1.9 N/m with the mesh and the thickness.", "The cut leaves half of one plane on each side, and a face that ends in a whole plane can have very different values.", "The cut breaks 18.5 Ca–Ge (3.39 Å) and 6.2 Ca–N (2.40 Å) bonds per nm², for the two new faces together.", "The slab is bare and stoichiometric. A learned potential (PET-OMat) chose its cut and starting positions, from which r²SCAN relaxed it. A reconstruction may have been missed, and no other thickness was tried."], "caution": "The crystal's structure or ground state is in some doubt; see the notes after the results.", "values": {"surface_energy_J_per_m2": 0.9, "work_function_eV": 2.33, "tensile_surface_stress_averaged_over_directions_N_per_m": 0.4, "outer_atoms_move_out_from_slab_middle_A": {"Ca": -0.46}}, "structure": {"cell": {"a": 4.792}, "sites": [["Ca", "3c", 0, 0.5, 0.5], ["Ge", "1a", 0, 0, 0], ["N", "1b", 0.5, 0.5, 0.5]], "relaxed_in": "r²SCAN", "starting_structure": "a measured one from the Crystallography Open Database", "slab": {"atoms": 20, "thickness_A": 13.6, "surface_cell": {"a": 4.79, "b": 6.78, "gamma": 90.0}}}, "ground_state": {"method": "r²SCAN", "program": "dft", "energy_above_hull_meV_per_atom": 0, "magnetic_order": "ferromagnetic", "kind_of_order_is_decided_in_this_method": false}, "notes_on_the_results": {"notes": ["The remaining notes are on the crystal's structure and ground state.", "The magnetic order is undecided, since the lowest states are too close to rank with confidence. DFT often gives a metal weak moments that the real one lacks, so this one's may not be real."]}, "run_times": {"this_property": ["The learned potential PET-OMat, first guess at the structure, which DFT may not use (5 atoms): 8 s on 4 vCPUs (Intel Xeon).", "The learned potential PET-OMat, screening and relaxations of candidate slabs, 4 runs (at most 96 atoms): from 35 s (1 face) to 3.0 min (7 faces) on 16 vCPUs (AMD EPYC), summing to 5.3 min.", "r²SCAN relaxation in a fixed cell, 5 runs (spin-polarised, cell with vacuum): from 35 s (15 atoms, 64 k-points, 5 steps) to 7.3 min (50 atoms, 16 k-points, 8 steps) on 16 vCPUs (AMD EPYC), summing to 15 min.", "r²SCAN single point, 5 runs (spin-polarised): from 28 s (15 atoms, 144 k-points, cell with vacuum) to 6.5 min (50 atoms, 36 k-points, cell with vacuum) on 16 vCPUs (AMD EPYC), summing to 15 min.", "r²SCAN single point, 6 runs (5 atoms, spin-polarised): from 38 s (2,016 k-points) to 2.1 min (2,232 k-points) on 4 vCPUs (AMD EPYC), summing to 8.7 min.", "r²SCAN single point (20 atoms, 96 k-points, spin-polarised, cell with vacuum): 4.5 min on 16 vCPUs (AMD EPYC).", "Together these used 11 vCPU-hours.", "These runs were for 4 cuts of its faces together."]}}